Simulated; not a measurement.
{"formula": "PrPdZn", "space_group": "P-62m", "property": "shifts of the vibrations at Γ with pressure", "method": {"name": "harmonic modes at Γ, from force constants by perturbation theory in r²SCAN, in cells with 2% less and more volume, with the shape and atoms relaxed", "program": "Our DFT code, with our own scripts for the modes and their slopes", "known_error": "In our only test on a metal, Sb, the slope was nearly twice the measured one, while in 14 insulators without moments, half of 62 measured slopes, all under 10 cm⁻¹ per GPa, were met within 0.4."}, "notes": ["A Grüneisen parameter is −d ln ν/d ln V, and a slope is that times the frequency over the bulk modulus, both at zero pressure and 0 K.", "In our tests, two codes' Grüneisen parameters differed by up to 0.15 for lines above 170 cm⁻¹, and mostly by up to 0.4 for those from 90 to 150, and none under 90 was compared. For a line near 90 cm⁻¹ that pressure softens fast, they were −5.9 and −4.4.", "In our tests on 20 non-magnetic metals in r²SCAN, 1.5 times the k-points along each axis changed the highest line's Grüneisen parameter by 3% or less in 18, and by 10 and 14% in the other two.", "The k-points can move a metal's low modes far: in our tests a denser mesh raised one by half in one metal, and made a large imaginary one real in another.", "Our tests of these vibrations against measurement had no crystal with a partly filled 4f shell in the core.", "The remaining notes are on the crystal's structure and ground state.", "A real form can lie above another if it is made at high pressure or temperature. DFT can also misrank two forms, as r²SCAN puts rutile above anatase, and hcp Co above bcc.", "Pr is calculated as trivalent, with its 4f electrons held in the core, so their moment and levels are left out. Its PAW file is pslibrary's, regenerated with an added f projector that was set by agreement with VASP."], "caution": "Some of these results are doubtful; see the notes after them.", "structure": {"cell": {"a": 7.441, "c": 3.984}, "sites": [["Pr", "3f", 0.4101, 0, 0], ["Pd", "1a", 0, 0, 0], ["Pd", "2d", "1/3", "2/3", 0.5], ["Zn", "3g", 0.7617, 0, 0.5]], "relaxed_in": "r²SCAN", "starting_structure": "a calculated one from the Materials Project"}, "values": {"highest_mode_slope_cm-1_per_GPa": 4.2, "highest_mode_gruneisen_parameter": 2.2, "least_gruneisen_parameter_of_modes_from_50_cm-1": 1.1, "modes": [{"frequency_cm-1": 67, "symmetry": "E′", "allowed_in": "Raman and infrared", "gruneisen_parameter": 1.7, "slope_cm-1_per_GPa": 1.4, "kinetic_energy_and_motion": "Pd 47%, Pr 38%, Zn 16%"}, {"frequency_cm-1": 80, "symmetry": "E′", "allowed_in": "Raman and infrared", "gruneisen_parameter": 1.7, "slope_cm-1_per_GPa": 1.6, "kinetic_energy_and_motion": "Pd 47%, Zn 38%, Pr 16%"}, {"frequency_cm-1": 81, "symmetry": "A1′", "allowed_in": "Raman", "gruneisen_parameter": 2.1, "slope_cm-1_per_GPa": 2.1, "kinetic_energy_and_motion": "Pr 73%, Zn 27%"}, {"frequency_cm-1": 88, "symmetry": "A2″", "allowed_in": "infrared", "gruneisen_parameter": 1.1, "slope_cm-1_per_GPa": 1.2, "kinetic_energy_and_motion": "Pd 63%, Zn 24%"}, {"frequency_cm-1": 88, "symmetry": "E″", "allowed_in": "Raman", "gruneisen_parameter": 2.0, "slope_cm-1_per_GPa": 2.1, "kinetic_energy_and_motion": "Pr 100%"}, {"frequency_cm-1": 99, "symmetry": "A2′", "allowed_in": "neither Raman nor infrared", "gruneisen_parameter": 1.9, "slope_cm-1_per_GPa": 2.2, "kinetic_energy_and_motion": "Zn 88%"}, {"frequency_cm-1": 101, "symmetry": "E′", "allowed_in": "Raman and infrared", "gruneisen_parameter": 2.8, "slope_cm-1_per_GPa": 3.4, "kinetic_energy_and_motion": "Pd 76%, Zn 19%"}, {"frequency_cm-1": 111, "symmetry": "A1″", "allowed_in": "neither Raman nor infrared", "gruneisen_parameter": 1.9, "slope_cm-1_per_GPa": 2.5, "kinetic_energy_and_motion": "Pd 100%"}, {"frequency_cm-1": 117, "symmetry": "E′", "allowed_in": "Raman and infrared", "gruneisen_parameter": 3.0, "slope_cm-1_per_GPa": 4.1, "kinetic_energy_and_motion": "Pr 42%, Pd 31%, Zn 27%"}, {"frequency_cm-1": 127, "symmetry": "E″", "allowed_in": "Raman", "gruneisen_parameter": 1.9, "slope_cm-1_per_GPa": 2.9, "kinetic_energy_and_motion": "Zn 100%"}, {"frequency_cm-1": 128, "symmetry": "E′", "allowed_in": "Raman and infrared", "gruneisen_parameter": 1.8, "slope_cm-1_per_GPa": 2.7, "kinetic_energy_and_motion": "Pr 44%, Zn 36%, Pd 20%"}, {"frequency_cm-1": 131, "symmetry": "A2″", "allowed_in": "infrared", "gruneisen_parameter": 2.4, "slope_cm-1_per_GPa": 3.6, "kinetic_energy_and_motion": "Pd 63%, Pr 37%"}, {"frequency_cm-1": 133, "symmetry": "E′", "allowed_in": "Raman and infrared", "gruneisen_parameter": 2.4, "slope_cm-1_per_GPa": 3.8, "kinetic_energy_and_motion": "Pd 45%, Zn 44%"}, {"frequency_cm-1": 141, "symmetry": "A1′", "allowed_in": "Raman", "gruneisen_parameter": 2.2, "slope_cm-1_per_GPa": 3.6, "kinetic_energy_and_motion": "Zn 73%, Pr 27%"}, {"frequency_cm-1": 143, "symmetry": "A2′", "allowed_in": "neither Raman nor infrared", "gruneisen_parameter": 1.8, "slope_cm-1_per_GPa": 3.0, "kinetic_energy_and_motion": "Pr 88%"}, {"frequency_cm-1": 162, "symmetry": "A2″", "allowed_in": "infrared", "gruneisen_parameter": 2.2, "slope_cm-1_per_GPa": 4.2, "kinetic_energy_and_motion": "Zn 55%, Pd 40%"}], "bulk_modulus_GPa": 84, "percent_change_of_axes_for_1_percent_of_volume": {"a": 0.38, "c": 0.25}}, "ground_state": {"method": "r²SCAN", "program": "our DFT code", "energy_above_hull_meV_per_atom": 15, "magnetic_order_without_4f_moments": "none"}, "notes_on_the_results": {"notes": ["If it's really a metal, free electrons largely hide the infrared lines.", "A separate calculation of its harmonic spectrum, by frozen waves, found no imaginary mode at its own wavevectors.", "The remaining notes are on the crystal's structure and ground state.", "The crystal lies 15 meV per atom above another structure of this formula, one built by analogy with a form of LaPdZn, in space group Pnma."]}, "run_times": {"this_property": ["Our DFT code, r²SCAN relaxation in a fixed cell, 5 runs (9 atoms, 637 k-points): from 10 s (1 step) to 28 s (3 steps) on 16 vCPUs (Intel Xeon), summing to 95 s.", "Our DFT code, r²SCAN DFPT Γ-point phonons with their ground state, 3 runs (9 atoms, 637 k-points): 21 to 32 min each on 16 vCPUs (Intel Xeon), summing to 73 min.", "Together these used 20 vCPU-hours."]}}